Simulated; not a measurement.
{"formula": "Na3ScNp2S6", "space_group": "C2/m", "property": "magnetic ordering temperature, exchange couplings and magnons", "method": {"name": "r²SCAN fit to collinear orders' energies, with a classical Monte Carlo", "program": "The DFT code and UppASD 6.0.2", "known_error": "Our tests had too few crystals with such spins to give its error."}, "notes": ["These values belong to the calculated collinear order, which may well not be the real one, and another order would have others.", "The couplings are from the energies of collinear orders, with the relaxed crystal held. 19 runs were made, in cells of up to 24 atoms. The k-meshes have 40 to 80 points.", "The Curie–Weiss temperature is much rougher than an ordering temperature, and can have the wrong sign where couplings compete.", "With the same couplings, quantum spins S would have mean-field and Curie–Weiss temperatures (S + 1)/S times as large as these classical ones.", "The remaining notes are on the crystal's structure and ground state.", "A partly filled 5f shell has several states in r²SCAN, and a calculation can end in one that is up to 0.1 eV per atom above the lowest, with another gap and another ranking of the magnetic orders.", "The ground state's moments on neptunium are the spins alone, without the orbital moments that spin–orbit coupling brings. The real moments on neptunium, and their order, may be quite different, or they may vanish.", "r²SCAN puts the filled 5f levels of neptunium too high and the empty ones too low, so the real gap may be much wider than r²SCAN's.", "With spin–orbit coupling a gap in r²SCAN is usually too narrow, so it needn't be nearer the real one than the gap without.", "r²SCAN can choose the wrong magnetic order, or give one to a crystal that really has none."], "caution": "Some of these results are doubtful; see the notes after them.", "values": {"curie_temperature_K": null}, "structure": {"cell": {"a": 6.915, "b": 11.983, "c": 6.988, "beta": 109.32}, "sites": [["Na", "2a", 0, 0, 0], ["Na", "4g", 0, 0.3334, 0], ["Sc", "2d", 0, 0.5, 0.5], ["Np", "4h", 0, 0.1667, 0.5], ["S", "4i", 0.2605, 0, 0.725], ["S", "8j", 0.2335, 0.3424, 0.7275]], "relaxed_in": "r²SCAN", "starting_structure": "a calculated one from the Alexandria database"}, "ground_state": {"method": "r²SCAN", "program": "dft", "energy_above_hull_meV_per_atom": 13, "magnetic_order": "ferromagnetic", "kind_of_order_is_decided_in_this_method": false}, "notes_on_the_results": {"notes": ["The fit is too poor for any of the figures below to be given as a value. Such a misfit comes from couplings of more than two spins, from orbitals that are filled differently in different orders, or from longer couplings than could be fitted.", "They are fitted to E = −Σ J e·e over pairs of unit vectors, so a positive J favours parallel spins. There are 7 couplings, out to 8.0 Å, which take in those of longer bonds. Of the couplings, 5 are too small to tell from none, and taken as none. The fit has no separate term for one bond within that reach, at 7.99 Å, so its coupling is either missing or taken in by others. The fit misses the energies by 5.0 meV per spin, where those energies span 26 meV per spin. The spins are Np 4.0 μB, by the orders' net moments. Spin–orbit coupling is left out, and the functional describes the f moments of Np badly, so what follows may be far from the truth.", "The chief couplings in meV, each with the first atom's number of such neighbours: Np–Np +8.0 (1 at 3.99 Å), +5.6 (2 at 3.99 Å).", "All of one atom's couplings add up to: Np +19.2 meV.", "In the model this order is stable against every small turn, so no spiral, canting or other order lies lower.", "In a classical Monte Carlo (UppASD) it orders at 26 K, against 74 K in mean field. In one direction its order has next to no stiffness, since its layers or chains are hardly coupled or since couplings cancel, and a lone layer or chain of such spins never quite orders. So the Monte Carlo's figure is only an estimate: the temperature at which the order spreads across the finite sample that was simulated, or across one of its layers. Whether and where the real crystal orders would depend on its anisotropy and on quantum fluctuations, which are left out. The Curie–Weiss temperature is +74 K for these classical spins.", "Magnons, by UppASD's linear spin-wave theory without anisotropy: their band is 19 meV wide, and some spins twist almost freely, at least in one direction, so no stiffness is given for the long waves.", "The remaining notes are on the crystal's structure and ground state.", "The magnetic order is undecided, since the lowest states are too close to rank with confidence.", "The gap depends on the order: in r²SCAN and on the same k-points, another state, with opposed spins and no net moment, has a gap that is 0.13 eV wider."]}, "run_times": {"this_property": ["r²SCAN single point, 2 runs (12 atoms, 80 k-points, spin-polarised): 4.0 to 15 min each on 4 vCPUs (Intel Xeon).", "r²SCAN single point, 17 runs (24 atoms, spin-polarised): from 39 s (40 k-points) to 24 min (50 k-points) on 16 vCPUs, summing to 2.8 h.", "r²SCAN single point, with its SCF unconverged (24 atoms, 50 k-points, spin-polarised): 11 min on 16 vCPUs (Intel Xeon).", "UppASD, classical Heisenberg Monte Carlo temperature scan with the model's ground state and spin waves (2 spins and 3 couplings per cell, supercells of some thousands of spins): 29 s on 16 vCPUs (Intel Xeon).", "Together these used 50 vCPU-hours."]}}